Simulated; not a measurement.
{"formula": "ScAlCO", "space_group": "P6_3mc", "property": "band gap's change with temperature", "method": {"name": "the non-adiabatic theory of Allen, Heine and Cardona, with r²SCAN's electrons and harmonic phonons from displaced atoms in a supercell, and a learned potential's thermal expansion", "program": "VASP 6.6.1, with our DFT code for the Born charges, the electronic permittivity and the expansion's effect on the gap; UPET 0.3.1 for the learned potentials; phonopy 4.13.0 to test the phonons; and our own scripts for the force constants, the longest polar waves, Fröhlich's estimate and the expansion", "known_error": "In our tests on tetrahedral group IV, III–V and II–VI semiconductors, 12 slopes near 300 K were typically 12% off measurement, mostly too gentle, and 15 zero-point shifts 40% off (most against the values in Miglio et al., arXiv:2011.12765), mostly too large in size, but other crystals may err far more: in LiH the method missed nearly all of the gap's measured fall from 0 to 300 K."}, "notes": ["Each shift, and each change of the cell, is from the static crystal, whose atoms are at rest. A band edge's shift is positive upward in energy. The edges' wave vectors are the ground state's, and a real or warm crystal may order its valleys otherwise. Excitons, spin–orbit coupling and the phonons' anharmonicity are left out.", "The thermal expansion is by the quasi-harmonic approximation to first order, in the learned potential PET-OMAD, on a structure that the potential relaxed and DFT didn't. Its strains are put on the cell that is given, and DFT gives their effect on the gap.", "Such potentials' expansions are typically 10 to 20% off measurement, and sometimes far more, and they often err on which axis expands more.", "The phonons were calculated in one supercell, of 72 atoms and with one wave vector for its electrons, and interpolated to a mesh of 24×24×8, with a correction for longer polar waves.", "A broadening of the levels by 20 meV leaves the polar phonons' part of the slope unsure by about 20%, and usually too steep.", "The interpolation has the atoms' dipoles but not their quadrupoles, which overstates the piezoelectric coupling to sound, and can steepen the gap's fall by a few hundredths of a meV/K.", "Fröhlich's binding, αħω, is what the field of the polar phonons alone would give a carrier at its band edge, and is only for comparison. Its mass is the square of the mean of √m over directions and over the edge's bands, a polar phonon's energy from the edge.", "The gap at 300 K is the ground state's gap plus the shift, so it has that gap's error.", "The remaining notes are on the crystal's structure and ground state.", "The gap in r²SCAN is typically 20 to 30% too narrow, by our tests."], "structure": {"cell": {"a": 3.245, "c": 10.177}, "sites": [["Sc", "2b", "1/3", "2/3", 0], ["Al", "2a", 0, 0, 0.2167], ["C", "2b", "1/3", "2/3", 0.6381], ["O", "2a", 0, 0, 0.3932]], "relaxed_in": "r²SCAN", "starting_structure": "a calculated one from the Materials Project"}, "values": {"slope_at_300_K_meV_per_K": -0.17, "zero_point_shift_meV": -203, "shift_at_300_K_meV": -222, "change_from_0_to_300_K_meV": -19, "band_gap_at_300_K_in_r²SCAN_eV": 1.29, "by_vibrations_at_a_fixed_lattice": {"slope_at_300_K_meV_per_K": -0.17, "zero_point_shift_meV": -202, "shift_at_300_K_meV": -222}, "by_thermal_expansion": {"slope_at_300_K_meV_per_K": 0.0, "zero_point_shift_meV": -1, "shift_at_300_K_meV": -1}, "valence_edge_at_a_fixed_lattice": {"at": "Γ", "slope_at_300_K_meV_per_K": 0.09, "zero_point_shift_meV": 102, "shift_at_300_K_meV": 113}, "conduction_edge_at_a_fixed_lattice": {"at": "M", "slope_at_300_K_meV_per_K": -0.08, "zero_point_shift_meV": -100, "shift_at_300_K_meV": -109}, "frohlich_coupling": {"hole": 1.1, "electron": 1.0}, "frohlich_binding_meV": {"hole": 93, "electron": 87}, "frohlich_mass_m_e": {"hole": 0.92, "electron": 0.81}, "mean_electronic_permittivity": 7.0, "mean_static_permittivity": 18.6, "mean_polar_phonon_meV": 83, "mean_phonon_meV": 53, "rms_displacement_along_one_axis_pm": {"C": {"0 K": 5.1, "300 K": 6.1}, "O": {"0 K": 5.2, "300 K": 6.6}, "Al": {"0 K": 4.3, "300 K": 5.8}, "Sc": {"0 K": 4.0, "300 K": 6.1}}, "volume_change_in_a_learned_potential_percent": {"0 K": 0.77, "300 K": 1.05}, "axes_change_at_300_K_in_a_learned_potential_percent": {"a": 0.37, "c": 0.31}}, "ground_state": {"method": "r²SCAN", "program": "our DFT code", "energy_above_hull_meV_per_atom": 0, "band_gap_eV": 1.51, "magnetic_order": "none"}, "notes_on_the_results": {"notes": ["A second learned potential, PET-MAD, gives its own expansion, likewise of a structure that it relaxed, which moves the gap by −1 meV at 0 K and +1 meV at 300 K, with a slope of +0.006 meV/K.", "Halving that mesh moves the shifts at 0 and 300 K by 14 and 10 meV, and the slope by 0.03 meV/K.", "In VASP's runs for the vibrations, the gap between the wave vectors of the ground state's edges is 1.51 eV before any shift."]}, "run_times": {"this_property": ["Our DFT code, r²SCAN single point, 8 runs (8 atoms): from 5 s (243 k-points) to 8 s (576 k-points) on 4 vCPUs (AMD EPYC), summing to 57 s.", "Our DFT code, r²SCAN DFPT permittivity and Born charges with their ground state (8 atoms, 243 k-points, 576-point k-mesh for the density and further k-points of its own for the field's response): 20 s on 4 vCPUs (AMD EPYC 9R45).", "The learned potential PET-OMAD, relaxation, and quasi-harmonic phonons in supercells (8-atom unit cell): 2.0 min on 4 vCPUs (AMD EPYC).", "Our DFT code, r²SCAN single point with band energies, 7 runs (8 atoms, 147 k-points, bands at 44 k-points): 6 to 7 s each on 4 vCPUs (AMD EPYC), summing to 48 s.", "The learned potential PET-MAD, relaxation, and quasi-harmonic phonons in supercells (8-atom unit cell): 2.1 min on 4 vCPUs (AMD EPYC)."]}}